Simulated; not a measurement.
{"formula": "Ag2Al2SeS3", "space_group": "C2", "property": "vacancy", "of": {"defect": "Al vacancy", "ends_as": "Ag on Al's site beside a vacancy of Ag", "charge": 0}, "method": {"name": "r²SCAN supercell, relaxed in a fixed cell", "program": "dft", "known_error": "In 25 pure metals the vacancy's energy was 0.3 eV from the measured one on average and up to 1.1 eV off, and five vacancies other than O's in compounds with a gap were 0.2 to 1.1 eV too low; no alloy or metallic compound was checked, and of magnetic compounds only two oxides, whose O vacancies were 0.3 and 0.9 eV too high."}, "notes": ["It is in a supercell of 64 atoms that repeats every 11.7 Å.", "In the compound the chemical potential of Al is at most its element's, and wherever it is lower, the vacancy costs less by as much.", "Only the neutral defect was calculated, though in a crystal with a gap a charged one may cost less.", "The remaining notes are on the crystal's structure and ground state.", "r²SCAN puts Cu's and Ag's filled d levels too high, so such a compound's gap is typically 0.6 to 1.1 eV too narrow, and can close."], "structure": {"cell": {"a": 11.923, "b": 5.751, "c": 5.847, "beta": 118.53}, "sites": [["Ag", "4c", 0.1339, 0, 0.871], ["Al", "4c", 0.127, 0.5177, 0.3822], ["Se", "2a", 0, 0.2957, 0], ["S", "2b", 0, 0.7198, 0.5], ["S", "4c", 0.2508, 0.267, 0.7026]], "relaxed_in": "r²SCAN", "starting_structure": "a calculated one from the Open Quantum Materials Database"}, "values": {"formation_energy_with_its_atom_put_in_its_element_eV": 5.5, "the_same_with_no_atom_moved_eV": 6.31, "element_as": "fcc Al (space group Fm-3m)", "change_of_net_moment_muB": null}, "ground_state": {"method": "r²SCAN", "program": "dft", "energy_above_hull_meV_per_atom": 3, "magnetic_order": "none"}, "notes_on_the_results": {"notes": ["Relaxing moves the nearest atoms: 3 S by 0.19 Å outwards on average; 1 Se by 0.22 Å outwards. One Ag atom moves into the empty site and leaves its own, so the defect is an antisite beside a vacancy of Ag. The distances that shorten by 0.4 Å or more, to under 3.6 Å, are 1 Ag–S from 4.47 to 2.45 Å, 1 Ag–S from 4.59 to 2.47 Å, 1 Ag–S from 6.08 to 2.47 Å and 1 S–Se from 4.02 to 3.51 Å.", "It has a moment of 1.99 μB. This cell's electrons don't divide between the spins in whole numbers, as a lone defect's would, so its moment is unsure. The crystal's gap in r²SCAN is 2.31 eV, and the vacancy leaves 3.0 empty states about 0.3 eV above the valence band. Its filled levels lie up to about 0.1 eV above the valence band.", "A learned potential (PET-OMat) gave DFT its first guess. It also pushed the atoms around this vacancy to look for other minima, and the lowest that it reached in that way led DFT to a higher form. Eight further starting structures for DFT had a new bond between two of the vacancy's anions, or one anion moved into the empty site. Those gave no clearly lower form. The potential also relaxed nearby atoms of other elements into the empty site. Only its lowest result was a further starting structure for DFT, with one Ag moved in from 4.0 Å away. That led to the lowest form. No run began with a new bond between the anions around the site that the Ag left, which might lower the form with the moved Ag. A form with the site still empty could persist behind a barrier, which wasn't calculated. Such a search can miss a still lower form. Also relaxed: the same site from a pushed guess, 0.31 eV higher (its largest move is Se's 0.80 Å and its shortest new contact is S–Se at 2.29 Å); the same site from a starting structure with an anion in the empty site, 0.45 eV higher (its largest move is S's 0.86 Å and its shortest new contact is S–S at 2.13 Å); the same site from its first guess, 0.53 eV higher (its largest move is Se's 0.31 Å); the same site from a starting structure with bonded anions, 0.77 eV higher; the same site from a starting structure with an anion in the empty site, 0.91 eV higher; the same site from a starting structure with bonded anions, 0.94 eV higher; the same site from a starting structure with bonded anions, 1.00 eV higher. Part of that comparison is only on the relaxation's coarser k-points. A hybrid might put the form with bonded anions lowest, since a functional without exact exchange favours holes that are spread out. HSE with 34.5% exact exchange and spin–orbit coupling puts the Te–Te pair of CdTe's Cd vacancy 0.52 eV under the tetrahedral form (Kavanagh et al., arXiv:2103.00984)."]}, "run_times": {"this_property": ["The learned potential PET-OMat, relaxations of a supercell with a vacancy (63 atoms, 1 defect position): 37 s on 16 vCPUs (Intel Xeon).", "r²SCAN relaxation in a fixed cell, 22 runs (63 atoms, 5 k-points): from 29 s (6 steps) to 2.0 min (spin-polarised, 13 steps) on 16 vCPUs, summing to 24 min.", "r²SCAN single point, 28 runs (63 atoms, spin-polarised): from 26 s (5 k-points) to 1.8 min (20 k-points) on 16 vCPUs, summing to 18 min.", "r²SCAN single point, 2 runs (8 atoms): 10 s (40 k-points) and 26 s (160 k-points) on 4 vCPUs.", "r²SCAN relaxation in a fixed cell, 2 runs (5 k-points, 5 steps): 1.8 min (64 atoms) and 1.9 min (63 atoms) on 4 vCPUs (Intel Xeon).", "r²SCAN relaxation in a fixed cell (63 atoms, 5 k-points, spin-polarised, 8 steps): 11 min on 16 vCPUs (Intel Xeon).", "r²SCAN single point, 5 runs (63 atoms, 5 k-points, spin-polarised): 2.2 to 7.8 min each on 4 vCPUs (Intel Xeon), summing to 24 min.", "r²SCAN single point (63 atoms, 20 k-points, spin-polarised): 4.9 min on 16 vCPUs (Intel Xeon).", "Together these used 17 vCPU-hours.", "Its runs, timed or not, include those on the perfect crystal, but not any shared ones behind its element's energy.", "Besides those, the learned potential PET-OMat, relaxations with an atom of another element moved into the empty site: 7 min on 16 vCPUs (AMD EPYC), for 64 vacancies at once."]}}